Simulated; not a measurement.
{"formula": "Ca3IrO6", "space_group": "P2_1/c", "property": "surface energy and band edges", "of": {"face": "(1 0 -1)", "termination": "O, with O at 0.26 Å, O at 0.55 Å and Ca at 1.09 Å beneath it as cut"}, "method": {"name": "r²SCAN on a slab", "program": "dft"}, "notes": ["The cut breaks 17.3 Ca–O (2.31 to 2.66 Å) and 4.3 Ir–O (1.92 Å) bonds per nm², for the two new faces together.", "The slab is bare and stoichiometric. A learned potential (PET-OMat) chose its cut and starting positions, from which r²SCAN relaxed it.", "The values leave out spin–orbit coupling.", "The remaining notes are on the crystal's structure and ground state.", "The magnetic orders were compared without spin–orbit coupling, which is strong on Ir, and can change which is lowest.", "r²SCAN can choose the wrong magnetic order, or give one to a crystal that really has none."], "caution": "Some of these results are doubtful; see the notes after them.", "values": {"surface_energy_J_per_m2": null, "ionisation_energy_eV": null, "electron_affinity_eV": null}, "structure": {"cell": {"a": 5.518, "b": 5.807, "c": 9.688, "beta": 124.67}, "sites": [["Ca", "2a", 0, 0, 0], ["Ca", "4e", 0.2636, 0.0617, 0.7456], ["Ir", "2d", 0.5, 0, 0.5], ["O", "4e", 0.1586, 0.0515, 0.2738], ["O", "4e", 0.2679, 0.6779, 0.0519], ["O", "4e", 0.4003, 0.2235, 0.0694]], "relaxed_in": "r²SCAN", "starting_structure": "a calculated one from the Open Quantum Materials Database", "slab": {"atoms": 80, "thickness_A": 11.0, "surface_cell": {"a": 7.97, "b": 11.61, "gamma": 90.0}}}, "ground_state": {"method": "r²SCAN", "program": "dft", "energy_above_hull_meV_per_atom": 0, "magnetic_order": "antiferromagnetic"}, "notes_on_the_results": {"notes": ["More than 3.5 Å below the face, neighbouring atoms move 0.5 Å against each other as the slab relaxes, so it may no longer be a piece of this crystal. So its figures are unreliable, and none is given as a value.", "The remaining notes are on the crystal's structure and ground state.", "Without a U, the gap in r²SCAN of a compound with moments on an open d shell can be several times too narrow."], "on_the_method": {"known_error": "None applies, since it gives no value."}}, "run_times": {"this_property": ["The learned potential PET-OMat, first guess at the structure, which DFT may not use (40 atoms): 12 s on 4 vCPUs (AMD EPYC).", "The learned potential PET-OMat, screening and relaxations of candidate slabs, 5 runs: from 2.0 min (at most 96 atoms, 1 face) to 14 min (at most 200 atoms, 8 faces) on 16 vCPUs, summing to 29 min.", "r²SCAN relaxation in a fixed cell, 7 runs (spin-polarised, cell with vacuum): from 76 s (80 atoms, 6 k-points, 6 steps) to 2.9 min (120 atoms, 6 k-points, 6 steps) on 16 vCPUs (AMD EPYC), summing to 15 min.", "r²SCAN single point, 16 runs (spin-polarised): from 21 s (40 atoms, 80 k-points) to 8.6 min (120 atoms, 16 k-points, cell with vacuum) on 16 vCPUs, summing to 45 min.", "r²SCAN single point (120 atoms, 49 k-points, spin-polarised, cell with vacuum): 53 min on 32 vCPUs (AMD EPYC).", "r²SCAN single point with band energies, 5 runs (spin-polarised): from 10 s (40 atoms, 16 k-points, bands at 1 k-point) to 12 min (120 atoms, 16 k-points, bands at 20 k-points, cell with vacuum) on 16 vCPUs, summing to 23 min.", "HSE06 single point (40 atoms, 16 k-points, spin-polarised): 44 s on 32 vCPUs (AMD EPYC).", "HSE06 single point, 3 runs (80 atoms, spin-polarised, cell with vacuum): from 2.5 min (4 k-points) to 8.4 min (6 k-points) on 16 vCPUs (AMD EPYC), summing to 19 min.", "Together these used 64 vCPU-hours.", "These runs were for 5 cuts of its faces together."]}}